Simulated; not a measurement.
{"material": "amorphous Al₀.₈Y₀.₂O₁.₂₉N₀.₁₄ on AlGaAs₂", "family": "amorphous insulators on silicon, germanium and other cubic channels", "design": {"channel": "AlGaAs2", "host": "Al", "guest": "Y", "share": 0.2, "nitrogen": 0.1}, "what": "one cell of amorphous Al₀.₈Y₀.₂O₁.₂₉N₀.₁₄", "formula": "Al39Y10N7O63", "method": "Quenched from the melt with the learned potential PET-MAD, which also gave the vibrations, and relaxed with its cell in r²SCAN (our DFT code). The gap with vibrations is from one snapshot, so its difference from the gap at rest is noisy. A gap is at Γ. It passes over one filled level for every 20 anions, and up to as many empty ones that are spread over fewer than ten atoms. Our DFT code is version 0.2.0, and VASP is version 6.6.1, in our patched build r10. PET-MAD gives forces in two ways, as the gradient of its energy and by a quicker direct prediction, which needn't agree with it. This cell was quenched with the gradient, and the glasses in the method's own check against measurements with the direct forces. The optical permittivity is from r²SCAN in VASP.", "check_against_measurements": {"summary": "This method failed its check, against internal photoemission from one group on 12 channels and photoemission from seven groups on silicon. Between channels, a change in the insulator's conduction edge over the channel's valence edge was 0.68 eV off (root mean square), where 0.5 was allowed and predicting no change gives 0.70. A change of insulator was 0.69 eV off for electrons, against 0.64, and 0.87 for holes, against 0.92. Without silica, both were about twice as far off as predicting no change. Against internal photoemission, the conduction edges of insulators other than silica lay 0.5 eV too low on silicon, on average, and 0.5 eV too high on germanium. Barriers for holes were 0.7 eV too high on average, and Al₂O₃'s and HfO₂'s on silicon 0.9 to 2.3 eV too high. Nine of the alloy channels weren't compared, SiGe among them. The channel's gap, which the barrier for electrons subtracts, is unchecked, as are the density, the permittivity and the bonds.", "properties": {}}, "caveats": ["By our own rule, a cell is partly crystallised if its cations' strongest Bragg peak is over half a perfect crystal's. Glassy ones have 0.15 to 0.4 of it, and some lie between.", "The hybrid's gaps of these glasses can miss those of real films by about 2 eV either way. Silica's is 9.9 eV against a measured 8.9 (Afanas'ev and Stesmans, 2000)."], "quench_ps": 13.8, "partly_crystallised": false, "density_g_cm3": 3.488, "optical_permittivity_zz": 3.082, "gap_ev": {"r2scan": 4.218, "hse06": 5.198, "dielectric_dependent_pbe0": 6.634, "dielectric_dependent_pbe0_with_vibrations": 6.559}, "cations": {"Al": {"anions_around": 4.179, "median_bond_angstrom": 1.796}, "Y": {"anions_around": 6.7, "median_bond_angstrom": 2.331}}, "largest_force_left_ev_angstrom": 0.048, "structure_from_learned_potential": {"lattice_angstrom": [[11.35, 0.0, 0.0], [0.0, 11.35, 0.0], [0.0, 0.0, 11.35]], "sites_fractional": [["O", 0.6431, 0.0229, 0.4161], ["O", 0.4396, 0.0909, 0.4994], ["N", 0.5925, 0.701, 0.683], ["O", 0.692, 0.7365, 0.2833], ["O", 0.5936, 0.3045, 0.1484], ["O", 0.7814, 0.1323, 0.1012], ["O", 0.2332, 0.5333, 0.8794], ["Al", 0.146, 0.9355, 0.3394], ["Y", 0.6047, 0.756, 0.105], ["O", 0.2037, 0.8537, 0.2265], ["O", 0.0366, 0.1599, 0.4812], ["N", 0.602, 0.9632, 0.6603], ["O", 0.4241, 0.4285, 0.2872], ["N", 0.6295, 0.5588, 0.1376], ["Al", 0.5242, 0.437, 0.413], ["O", 0.8533, 0.5013, 0.2376], ["Al", 0.3023, 0.6554, 0.7777], ["Al", 0.1284, 0.9575, 0.0007], ["Y", 0.8955, 0.7987, 0.943], ["Y", 0.8869, 0.7651, 0.3615], ["O", 0.0322, 0.8726, 0.0821], ["Al", 0.0831, 0.3224, 0.1038], ["Y", 0.776, 0.3109, 0.2273], ["Al", 0.6953, 0.516, 0.9949], ["Al", 0.6301, 0.8776, 0.346], ["Y", 0.6105, 0.2243, 0.9748], ["Al", 0.3913, 0.9806, 0.4009], ["O", 0.8301, 0.2838, 0.8179], ["O", 0.7937, 0.5981, 0.6431], ["Al", 0.7563, 0.9056, 0.6343], ["Al", 0.2953, 0.5795, 0.0087], ["Al", 0.361, 0.2235, 0.5112], ["O", 0.234, 0.0929, 0.8138], ["O", 0.4847, 0.9158, 0.8469], ["Y", 0.8612, 0.2304, 0.6313], ["Y", 0.4226, 0.4091, 0.8481], ["Al", 0.5881, 0.0754, 0.5484], ["O", 0.9566, 0.6697, 0.0699], ["O", 0.833, 0.439, 0.0194], ["N", 0.5278, 0.592, 0.4761], ["Al", 0.5056, 0.8356, 0.7056], ["O", 0.4337, 0.7028, 0.2403], ["Al", 0.7315, 0.6789, 0.7625], ["N", 0.85, 0.0245, 0.5681], ["O", 0.4425, 0.1132, 0.0215], ["Al", 0.1871, 0.2493, 0.761], ["O", 0.2675, 0.6837, 0.432], ["O", 0.7905, 0.6015, 0.4294], ["O", 0.3944, 0.4718, 0.0496], ["Al", 0.9383, 0.5244, 0.1122], ["Al", 0.2369, 0.1308, 0.2033], ["O", 0.6988, 0.0732, 0.8804], ["Al", 0.7946, 0.0428, 0.4149], ["Al", 0.3213, 0.7764, 0.1716], ["O", 0.9697, 0.5162, 0.8389], ["O", 0.2716, 0.2507, 0.3889], ["O", 0.7294, 0.6489, 0.9156], ["O", 0.3806, 0.6914, 0.9163], ["Al", 0.4244, 0.6959, 0.3961], ["O", 0.2745, 0.2895, 0.8916], ["O", 0.2527, 0.9419, 0.45], ["Al", 0.0828, 0.7378, 0.1415], ["Al", 0.5644, 0.2939, 0.6598], ["O", 0.011, 0.9889, 0.8941], ["O", 0.4041, 0.8688, 0.0739], ["O", 0.2261, 0.2841, 0.1689], ["O", 0.6619, 0.424, 0.3471], ["Al", 0.5104, 0.5663, 0.6405], ["Al", 0.7156, 0.5638, 0.284], ["O", 0.0901, 0.9443, 0.6513], ["O", 0.4765, 0.3281, 0.5189], ["O", 0.3538, 0.788, 0.6925], ["O", 0.8082, 0.818, 0.756], ["O", 0.1552, 0.661, 0.719], ["Al", 0.2784, 0.3717, 0.2915], ["O", 0.9887, 0.2777, 0.2198], ["Al", 0.8936, 0.5404, 0.537], ["O", 0.0376, 0.1715, 0.7314], ["Al", 0.1338, 0.6083, 0.3882], ["O", 0.081, 0.4724, 0.1004], ["O", 0.0083, 0.2762, 0.9734], ["Al", 0.007, 0.0122, 0.5407], ["O", 0.2604, 0.2388, 0.6222], ["O", 0.6689, 0.2047, 0.5873], ["O", 0.3638, 0.0483, 0.2549], ["Y", 0.1214, 0.34, 0.5233], ["O", 0.0263, 0.8975, 0.4302], ["Al", 0.9961, 0.1719, 0.3282], ["O", 0.0244, 0.623, 0.5017], ["O", 0.7335, 0.8143, 0.5001], ["Al", 0.0999, 0.0333, 0.7729], ["O", 0.1313, 0.3919, 0.7094], ["Al", 0.919, 0.3856, 0.8967], ["O", 0.5974, 0.4134, 0.9351], ["O", 0.2243, 0.6766, 0.1015], ["N", 0.5083, 0.2067, 0.7877], ["O", 0.1761, 0.4611, 0.3689], ["O", 0.1092, 0.0739, 0.275], ["O", 0.5781, 0.4397, 0.6969], ["O", 0.8178, 0.9433, 0.294], ["Al", 0.7457, 0.9869, 0.1539], ["Al", 0.5697, 0.0494, 0.7969], ["Al", 0.1096, 0.5245, 0.7842], ["Al", 0.3106, 0.146, 0.9386], ["O", 0.7679, 0.8707, 0.0525], ["Al", 0.3668, 0.8478, 0.9212], ["O", 0.8417, 0.1752, 0.3565], ["N", 0.5946, 0.9456, 0.1959], ["Y", 0.1898, 0.7929, 0.5831], ["O", 0.2107, 0.0816, 0.0538], ["O", 0.9283, 0.3902, 0.5429], ["Y", 0.8785, 0.1288, 0.9279], ["Al", 0.4623, 0.0065, 0.1355], ["Al", 0.5142, 0.4417, 0.1482], ["O", 0.2199, 0.8777, 0.9098], ["O", 0.3763, 0.5417, 0.7064], ["Al", 0.682, 0.6662, 0.5341], ["O", 0.4804, 0.8501, 0.4118], ["O", 0.0501, 0.6866, 0.2838]]}, "structure_after_r2scan": {"lattice_angstrom": [[11.09, -0.023, -0.039], [-0.023, 11.265, 0.266], [-0.039, 0.266, 11.619]], "sites_fractional": [["O", 0.6403, 0.0257, 0.4169], ["O", 0.4366, 0.0885, 0.4987], ["N", 0.591, 0.6953, 0.6807], ["O", 0.6943, 0.7321, 0.2857], ["O", 0.5899, 0.3018, 0.1407], ["O", 0.783, 0.131, 0.0941], ["O", 0.2196, 0.5483, 0.8904], ["Al", 0.1462, 0.9316, 0.3361], ["Y", 0.6021, 0.7571, 0.1123], ["O", 0.2009, 0.8509, 0.2243], ["O", 0.0386, 0.1632, 0.4734], ["N", 0.6067, 0.9587, 0.659], ["O", 0.4227, 0.4218, 0.2925], ["N", 0.6289, 0.5558, 0.1407], ["Al", 0.5209, 0.434, 0.4173], ["O", 0.8587, 0.5034, 0.2423], ["Al", 0.2931, 0.6779, 0.7858], ["Al", 0.1347, 0.9565, 0.9894], ["Y", 0.8926, 0.7987, 0.9388], ["Y", 0.8859, 0.7598, 0.3703], ["O", 0.0278, 0.8779, 0.0723], ["Al", 0.0906, 0.3123, 0.0999], ["Y", 0.77, 0.3137, 0.2233], ["Al", 0.6973, 0.5196, 0.0026], ["Al", 0.6355, 0.8785, 0.3454], ["Y", 0.6274, 0.2281, 0.9681], ["Al", 0.398, 0.9833, 0.3947], ["O", 0.821, 0.2859, 0.836], ["O", 0.7921, 0.5898, 0.6444], ["Al", 0.7596, 0.8989, 0.6289], ["Al", 0.2321, 0.5408, 0.0401], ["Al", 0.3535, 0.2184, 0.5146], ["O", 0.2406, 0.1038, 0.8152], ["O", 0.5001, 0.9104, 0.8492], ["Y", 0.8521, 0.2243, 0.6496], ["Y", 0.418, 0.4618, 0.8695], ["Al", 0.5885, 0.0752, 0.5484], ["O", 0.9645, 0.6662, 0.0662], ["O", 0.8387, 0.4373, 0.0306], ["N", 0.5234, 0.5869, 0.4804], ["Al", 0.5069, 0.8319, 0.7094], ["O", 0.4314, 0.6977, 0.2462], ["Al", 0.7345, 0.6703, 0.7608], ["N", 0.8504, 0.0248, 0.5635], ["O", 0.4535, 0.1114, 0.0117], ["Al", 0.19, 0.2635, 0.7626], ["O", 0.2646, 0.683, 0.4343], ["O", 0.785, 0.5936, 0.4346], ["O", 0.3736, 0.4731, 0.066], ["Al", 0.9451, 0.5227, 0.1193], ["Al", 0.2339, 0.1203, 0.1882], ["O", 0.7248, 0.0682, 0.8677], ["Al", 0.7953, 0.0436, 0.4122], ["Al", 0.3198, 0.7709, 0.1702], ["O", 0.9619, 0.5209, 0.8382], ["O", 0.2612, 0.2516, 0.399], ["O", 0.7349, 0.6473, 0.9136], ["O", 0.4029, 0.6933, 0.8994], ["Al", 0.4229, 0.6962, 0.3975], ["O", 0.3005, 0.3047, 0.8712], ["O", 0.257, 0.9394, 0.4408], ["Al", 0.0795, 0.7478, 0.1436], ["Al", 0.5459, 0.2904, 0.6692], ["O", 0.0175, 0.9835, 0.8788], ["O", 0.4093, 0.8648, 0.075], ["O", 0.2301, 0.2786, 0.1735], ["O", 0.6584, 0.4193, 0.3475], ["Al", 0.4944, 0.567, 0.6406], ["Al", 0.7162, 0.562, 0.2873], ["O", 0.1033, 0.9583, 0.644], ["O", 0.4697, 0.326, 0.5253], ["O", 0.3502, 0.8037, 0.6874], ["O", 0.8144, 0.8098, 0.7493], ["O", 0.1429, 0.6782, 0.7243], ["Al", 0.2736, 0.3653, 0.2952], ["O", 0.9885, 0.2831, 0.2113], ["Al", 0.8888, 0.5318, 0.5414], ["O", 0.0364, 0.1802, 0.734], ["Al", 0.1321, 0.6074, 0.3879], ["O", 0.0976, 0.469, 0.0969], ["O", 0.0196, 0.2847, 0.9686], ["Al", 0.0109, 0.016, 0.5344], ["O", 0.2561, 0.2414, 0.625], ["O", 0.6587, 0.2063, 0.5992], ["O", 0.3667, 0.0485, 0.2478], ["Y", 0.1158, 0.3426, 0.5258], ["O", 0.0286, 0.8939, 0.4347], ["Al", 0.0004, 0.1766, 0.3236], ["O", 0.0229, 0.612, 0.5002], ["O", 0.7336, 0.81, 0.4992], ["Al", 0.1095, 0.0402, 0.7645], ["O", 0.1301, 0.4049, 0.7081], ["Al", 0.9147, 0.3898, 0.9022], ["O", 0.5993, 0.421, 0.938], ["O", 0.2183, 0.6781, 0.1013], ["N", 0.5083, 0.1832, 0.7918], ["O", 0.1703, 0.4609, 0.3622], ["O", 0.1071, 0.0726, 0.2743], ["O", 0.5514, 0.4355, 0.708], ["O", 0.8139, 0.9398, 0.299], ["Al", 0.7494, 0.9841, 0.1536], ["Al", 0.5904, 0.0367, 0.7958], ["Al", 0.1041, 0.5343, 0.7819], ["Al", 0.3706, 0.1614, 0.8823], ["O", 0.769, 0.8689, 0.0561], ["Al", 0.3802, 0.843, 0.9255], ["O", 0.8421, 0.1739, 0.3446], ["N", 0.5962, 0.9462, 0.198], ["Y", 0.1886, 0.7976, 0.5777], ["O", 0.1928, 0.0799, 0.0532], ["O", 0.9184, 0.3802, 0.5527], ["Y", 0.8974, 0.1251, 0.9351], ["Al", 0.4642, 0.0083, 0.1307], ["Al", 0.5063, 0.4385, 0.1537], ["O", 0.2297, 0.8721, 0.9091], ["O", 0.3571, 0.562, 0.7085], ["Al", 0.6774, 0.6602, 0.5375], ["O", 0.4837, 0.8479, 0.4083], ["O", 0.0448, 0.6876, 0.2829]]}, "run_times": ["r²SCAN and HSE06 on the channel's crystal in our DFT code (8 atoms): 41 s on 16 vCPUs (AMD EPYC).", "melt and quench of the insulator on the channel with PET-MAD, 10 runs (245 atoms): 1,083 to 1,680 s each on 16 vCPUs (AMD EPYC).", "r²SCAN relaxation of the stack in our DFT code, 10 runs (245 atoms): 152 to 309 s each on 16 vCPUs (AMD EPYC, Intel Xeon).", "melt, quench and vibrations of the glass with PET-MAD, on its energy's gradient, 6 runs (119 atoms): 2,764 to 5,544 s each on 4 vCPUs (AMD EPYC, Intel Xeon).", "r²SCAN relaxation of the glass in our DFT code, 6 runs (119 atoms): 81 to 229 s each on 16 vCPUs (AMD EPYC, Intel Xeon).", "levels of the glass in our DFT code, once with HSE06 and twice with dielectric-dependent PBE0, 6 runs (119 atoms): 150 to 513 s each on 16 vCPUs (AMD EPYC, Intel Xeon)."]}